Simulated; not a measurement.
{"formula": "MnInIBr2", "space_group": "P2_1/m", "property": "electric field gradients and quadrupole couplings", "method": {"name": "r²SCAN+U+rVV10 (U = 1.7 eV on Mn)", "program": "dft", "known_error": "In our tests on 74 crystals, none a known magnet or with a U, 83 quadrupole couplings lay typically 10% from the measured ones, but small ones can be far off, and in four salts with nearly degenerate d orbitals Fe's Mössbauer splittings were mostly 1.6 to 3 times too large."}, "notes": ["The gradients are for atoms at rest. Vzz is the tensor's principal value of largest size. A coupling is the size of eQVzz/h, for the isotope's tabulated quadrupole moment Q (Stone, IAEA, INDC(NDS)-0833, 2021). A site's number counts its element's sites in the structure's order.", "Spin–orbit coupling is left out, which can move the gradients at and beside In and I. In our tests it moved some heavy elements' by next to nothing, and Bi's in Bi₂Se₃ by over half.", "The gradients are those of the magnetic state, whose order, uneven filling of the orbitals or slight distortion can give a site a gradient or an asymmetry that the structure's symmetry forbids. Where it makes a site's atoms differ, the largest is given. An NQR line leaves out the hyperfine field of that order, which would split it.", "The remaining notes are on the crystal's structure and ground state.", "In our tests on five chlorides and bromides, the gap in r²SCAN with a U was up to 1.5 eV too narrow.", "r²SCAN+U+rVV10 can choose the wrong magnetic order, or give one to a crystal that really has none."], "caution": "Some of these results are doubtful; see the notes after them.", "values": {"sites": {"Mn": {"Vzz_1e21_V_per_m2": -0.41, "asymmetry": 0.97, "isotope": "55Mn", "quadrupole_coupling_size_MHz": 3.29, "highest_NQR_line_MHz": 0.875}, "In": {"Vzz_1e21_V_per_m2": 2.78, "asymmetry": 0.76, "isotope": "115In", "quadrupole_coupling_size_MHz": 51.9, "highest_NQR_line_MHz": 8.24}, "I": {"Vzz_1e21_V_per_m2": 17.2, "asymmetry": 0.24, "isotope": "127I", "quadrupole_coupling_size_MHz": 287, "highest_NQR_line_MHz": 85.0}, "Br1": {"Vzz_1e21_V_per_m2": -17.4, "asymmetry": 0.77, "Vzz_axis": "at 88° to its shortest bond (to Mn)", "isotope": "79Br", "quadrupole_coupling_size_MHz": 130, "highest_NQR_line_MHz": 71.1}, "Br2": {"Vzz_1e21_V_per_m2": 10.6, "asymmetry": 0.04, "Vzz_axis": "at 15° to its shortest bond (to Mn)", "isotope": "79Br", "quadrupole_coupling_size_MHz": 78.9, "highest_NQR_line_MHz": 39.4}}}, "structure": {"cell": {"a": 6.67, "b": 4.101, "c": 12.93, "beta": 101.16}, "sites": [["Mn", "2e", 0.0068, 0.25, 0.1894], ["In", "2e", 0.3938, 0.25, 0.5948], ["I", "2e", 0.4186, 0.25, 0.2121], ["Br", "2e", 0.152, 0.25, 0.9076], ["Br", "2e", -0.044, 0.25, 0.3776]], "relaxed_in": "r²SCAN+U+rVV10 (U = 1.7 eV on Mn)", "starting_structure": "a calculated one from the Alexandria database"}, "ground_state": {"method": "r²SCAN+U+rVV10", "program": "dft", "energy_above_hull_meV_per_atom": 107, "magnetic_order": "antiferromagnetic"}, "notes_on_the_results": {"notes": ["By Löwdin's projections, Br1's p orbital along the axis of Vzz holds 1.95 electrons, and the two across it 1.82 each on average; Br2's p orbital along the axis of Vzz holds 1.78 electrons, and the two across it 1.84 each on average. These counts move charge from anions to cations, so they compare only between sites with like neighbours, and to about 0.03 electron. In our tests an imbalance of under 0.2 electron followed the gradient poorly.", "Where the asymmetry is near 1, Vzz's sign and axis say little.", "The remaining notes are on the crystal's structure and ground state.", "The crystal's relaxation moved far from the starting structure."]}, "run_times": {"this_property": ["r²SCAN+U+rVV10 single point with electric field gradients (20 atoms, 72 k-points, spin-polarised): 2.1 min on 16 vCPUs (Intel Xeon).", "r²SCAN+U+rVV10 single point (20 atoms, 72 k-points, spin-polarised): 3.0 min on 16 vCPUs (Intel Xeon).", "Together these used 82 vCPU-minutes."]}}